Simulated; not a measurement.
{"formula": "InGa3N4", "space_group": "Cm", "property": "point defect", "of": {"defect": "N on In's site"}, "method": {"name": "DD-RSH-CAM supercell at one k-point, with the atoms held where r²SCAN left them after a search in PBEsol, and corrected for its size", "program": "VASP 6.6.1, with our DFT code for the band gap and the permittivities, and pydefect 0.10.1 for the correction", "known_error": "This sort of defect wasn't checked systematically, but donors' levels deeper than 0.1 eV were 0.4 eV from measured ones on average, and anion vacancies' 0.2 eV."}, "notes": ["Charges from +2 to 0 were calculated, in a supercell of 72 atoms whose images lie 9.8 Å apart. There, at one mean-value k-point, away from Γ, VASP relaxed nine defect structures with PBEsol, and then, with r²SCAN, the best at each charge that the defect held. A relaxation stops, often at its first step in the second functional, once it is predicted to gain under 4 meV more in the first or 8 meV in the second, and that gain is counted. One that runs out of steps may have up to 50 meV left. The size correction (after Kumagai and Oba) uses a static permittivity of 10.6 to 11.5 by axis.", "Only the nearest neighbours are listed, so longer bonds may be left out.", "The remaining notes are on the crystal's structure and ground state.", "The gap in r²SCAN is typically 20 to 30% too narrow, by our tests."], "caution": "Some of these results are doubtful; see the notes after them.", "structure": {"cell": {"a": 12.063, "b": 3.266, "c": 5.681, "beta": 117.8}, "sites": [["In", "2a", 0, 0, 0], ["Ga", "2a", 0.2459, 0, 0.5812], ["Ga", "2a", 0.4981, 0, 0.5038], ["Ga", "2a", 0.7542, 0, 0.0913], ["N", "2a", 0.1994, 0, 0.1997], ["N", "2a", 0.4265, 0, 0.7427], ["N", "2a", 0.6864, 0, 0.6925], ["N", "2a", 0.9374, 0, 0.2919]], "relaxed_in": "r²SCAN", "starting_structure": "an ordered model of a disordered alloy, made by putting other elements into a structure from the Materials Project or the Crystallography Open Database and relaxing it with the learned potential PET-OMat"}, "values": {"host_band_gap_eV": 2.44, "stable_charges": null, "transition_levels": [{"charges": "+2/+1", "above_valence_band_eV": null, "below_conduction_band_eV": null}, {"charges": "+1/0", "above_valence_band_eV": null, "below_conduction_band_eV": null}]}, "ground_state": {"method": "r²SCAN", "program": "our DFT code", "energy_above_hull_meV_per_atom": 55, "magnetic_order": "none"}, "notes_on_the_results": {"notes": ["VASP then ran DD-RSH-CAM on three of the defect's structures and on the perfect cell, with the atoms held. Those are the states that were stable in r²SCAN or might become so, and the hybrid hasn't tested any other charge. The valence-band top is the perfect cell's highest level, moved by r²SCAN's step from its k-point to the true top, and the gap of 2.4 eV is DD-RSH-CAM's by our DFT code. DD-RSH-CAM's share of exact exchange falls from 100% at short range to 17% at long range, which is the inverse of the crystal's electronic permittivity, and is half way between at 0.3 Å.", "The study in r²SCAN has these doubts. A separate search, for the crystal's doping limits, found this defect lower, with a formation energy at the valence-band top of 3.65 eV at a charge of +3 and 3.92 eV at +2. So which charges are stable isn't settled, nor is any level or energy that this undercuts. The hybrid ran only on its structures, so a level beside a charge of +3, +2 and +1 isn't settled here either.", "As the Fermi level rises through the gap, the defect's charge seems to go from +2 to +1, then 0. (+2/+1) isn't settled, and came out 0.54 eV above the valence-band top and 1.90 eV below the conduction-band bottom. (+1/0) isn't settled, and came out 2.05 eV above the valence-band top and 0.39 eV below the conduction-band bottom. No negative state was found to be stable in the gap.", "Counting from the valence-band top, the study from r²SCAN's energies, in HSE06's gap of 2.2 eV, has (+2/+1) at 0.27 eV; (+1/0) at 1.74 eV. That puts (+2/+1) 1.91 eV and (+1/0) 0.44 eV below HSE06's conduction-band bottom. Not all of that study's levels are settled.", "At a charge of +2, it has 4 N at 1.48 to 1.79 Å, where In had 4 N at 2.09 to 2.13 Å. At a charge of +1, with one unpaired electron and 55% of the atoms' spin on one N, it has 3 N at 1.44 to 1.47 Å, where In had 4 N at 2.09 to 2.13 Å, and lies 0.4 Å off the site. At a charge of 0, it has 3 N at 1.47 to 1.52 Å, where In had 4 N at 2.09 to 2.13 Å, and lies 0.4 Å off the site.", "At a charge of +1, DD-RSH-CAM leaves a force of 0.8 eV/Å, net of any in the perfect cell, on an atom, so that state might gain up to some tenths of an eV by relaxing.", "No run was made at a negative charge, since the search stops where PBEsol shows no level of the defect's own for more electrons, so such a state isn't ruled out."]}, "run_times": {"this_property": ["Our DFT code, r²SCAN DFPT permittivity and Born charges with their ground state (8 atoms, 240 k-points, 1,080-point k-mesh for the density and further k-points of its own for the field's response): 42 s on 16 vCPUs (AMD EPYC).", "Our DFT code, RPA@r²SCAN dielectric matrix at one q-point with its ground state (8 atoms, 6 k-points, 889 empty bands, 150 eV screening cutoff): 20 s on 4 vCPUs (AMD EPYC).", "Our DFT code, DD-RSH-CAM single point (8 atoms, 225 k-points): 64 s on 16 vCPUs (AMD EPYC).", "Our DFT code, DD-RSH-CAM's screened stand-in single point with band energies (8 atoms, 225 k-points, bands at 1 k-point): 91 s on 16 vCPUs (Intel Xeon).", "Our DFT code, r²SCAN single point (8 atoms, 96 k-points): 4 s on 4 vCPUs (AMD EPYC).", "Our DFT code, HSE06 single point with band energies (8 atoms, 225 k-points, bands at 1 k-point): 77 s on 16 vCPUs (AMD EPYC).", "Our DFT code, r²SCAN single point with band energies (8 atoms, 225 k-points, bands at 4 k-points): 9 s on 4 vCPUs (AMD EPYC).", "Our DFT code, r²SCAN DFPT Γ-point phonons, permittivity and Born charges with their ground state (8 atoms, 240 k-points, 1,080-point k-mesh for the density and further k-points of its own for the field's response): 61 s on 16 vCPUs (AMD EPYC).", "pydefect, finite-size charge corrections, 8 runs: 2 to 3 s each on 4 vCPUs, summing to 17 s.", "Its runs, timed or not, include those on the perfect crystal, and the semilocal search for the defect's structures."]}}